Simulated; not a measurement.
{"formula": "Rb2CuAmCl6", "space_group": "C2/m", "property": "electric field gradients and quadrupole couplings", "method": {"name": "r²SCAN+rVV10", "program": "dft", "known_error": "In our tests on 74 crystals, none a known magnet or with a U, 83 quadrupole couplings lay typically 10% from the measured ones, but small ones can be far off, and in four salts with nearly degenerate d orbitals Fe's Mössbauer splittings were mostly 1.6 to 3 times too large."}, "notes": ["The gradients are for atoms at rest. Vzz is the tensor's principal value of largest size. A coupling is the size of eQVzz/h, for the isotope's tabulated quadrupole moment Q (Stone, IAEA, INDC(NDS)-0833, 2021). A site's number counts its element's sites in the structure's order.", "Spin–orbit coupling is left out, which can move the gradients at and beside Am. In our tests it moved some heavy elements' by next to nothing, and Bi's in Bi₂Se₃ by over half.", "The gradients are those of the magnetic state, whose order, uneven filling of the orbitals or slight distortion can give a site a gradient or an asymmetry that the structure's symmetry forbids. Where it makes a site's atoms differ, the largest is given. An NQR line leaves out the hyperfine field of that order, which would split it.", "The remaining notes are on the crystal's structure and ground state.", "Nearly all the compounds of Am from which the hull is built are copies of like elements' compounds, so a missing competing phase is likelier than usual.", "r²SCAN binds monovalent Cu in halides too weakly against divalent Cu and the metal, by 0.3 to 0.5 eV for each Cu atom in our tests against measurement. So it makes the real CuCl, CuBr and CuI unstable, and halides with less Cu too stable.", "A partly filled 5f shell has several states in r²SCAN, and a calculation can end in one that is up to 0.1 eV per atom above the lowest, with another gap and another ranking of the magnetic orders. An order of the 5f electrons can distort a crystal far more here than it really does: in our tests it strained a cubic one by 3.5%. In our tests against measurement, r²SCAN bound trivalent americium too weakly, by about 0.8 eV for each Am atom, and tetravalent by 0.4. So it can make americium divalent where it really isn't.", "The ground state's moments on americium are the spins alone, without the orbital moments that spin–orbit coupling brings. In trivalent americium, the usual kind, the orbital moment cancels the spin, so americium may really have no moment.", "r²SCAN puts the filled 5f levels of americium too high and the empty ones too low, which can close a gap.", "Without a U, r²SCAN+rVV10 can turn an insulating oxide or halide with moments into a metal.", "r²SCAN+rVV10 can give a metal moments that are too large, or that the real one lacks, and can choose the wrong order."], "caution": "Some of these results are doubtful; see the notes after them.", "structure": {"cell": {"a": 12.617, "b": 7.195, "c": 7.242, "beta": 123.28}, "sites": [["Rb", "4i", 0.2552, 0, 0.7651], ["Cu", "2a", 0, 0, 0], ["Am", "2d", 0, 0.5, 0.5], ["Cl", "4i", 0.244, 0, 0.2966], ["Cl", "8j", 0.0295, 0.2366, 0.7933]], "relaxed_in": "r²SCAN+rVV10", "starting_structure": "a guess, made by putting other elements into another crystal's structure, with its cell estimated from like compounds, by learned potentials and a fit to DFT's volumes"}, "values": {"sites": {"Rb": {"Vzz_1e21_V_per_m2": -0.82, "asymmetry": 0.83, "isotope": "87Rb", "quadrupole_coupling_size_MHz": 2.64, "highest_NQR_line_MHz": 1.46}, "Cu": {"Vzz_1e21_V_per_m2": -3.88, "asymmetry": 0.13, "Vzz_axis": "towards a neighbouring Cl", "isotope": "63Cu", "quadrupole_coupling_size_MHz": 20.7, "highest_NQR_line_MHz": 10.4}, "Am": {"Vzz_1e21_V_per_m2": null}, "Cl1": {"Vzz_1e21_V_per_m2": 4.51, "asymmetry": 0.02, "isotope": "35Cl", "quadrupole_coupling_size_MHz": 8.9, "highest_NQR_line_MHz": 4.45}, "Cl2": {"Vzz_1e21_V_per_m2": 7.44, "asymmetry": 0.06, "isotope": "35Cl", "quadrupole_coupling_size_MHz": 14.7, "highest_NQR_line_MHz": 7.35}}}, "ground_state": {"method": "r²SCAN+rVV10", "program": "dft", "energy_above_hull_meV_per_atom": 52, "magnetic_order": "antiferromagnetic", "kind_of_order_is_decided_in_this_method": false}, "notes_on_the_results": {"notes": ["In 10²¹ V/m², Vzz comes out as −5.76 (asymmetry 0.27) at Am. That isn't given as a value, since the f shell may be partly filled, and this calculation can't be relied on for which of its orbitals are filled.", "By Löwdin's projections, Cu's d orbitals hold 9.74 electrons, and dxy + dx²−y² − (dxz + dyz)/2 − dz² is −0.16, with z along the axis of Vzz. These counts move charge from anions to cations, so they compare only between sites with like neighbours, and to about 0.03 electron. A positive imbalance makes Vzz more positive, but uneven p orbitals, which aren't counted, often outweigh it.", "At Rb, Cl1 and Cl2, a coarser mesh of k-points may change the gradient by up to a quarter, or by 0.04 × 10²¹ V/m² where it is small.", "Where the asymmetry is near 1, Vzz's sign and axis say little.", "The remaining notes are on the crystal's structure and ground state.", "The crystal's relaxation began in space group Fm-3m with 10 atoms in the primitive cell, and didn't keep that symmetry.", "The magnetic order is undecided, since the states that were compared may fill their orbitals differently.", "Against the structure on which the magnetic orders were first compared, the lowest one's relaxation strains the crystal by up to 2.4% and shifts atoms by up to 0.41 Å."]}, "run_times": {"this_property": ["r²SCAN+rVV10 single point with electric field gradients, 2 runs (20 atoms, spin-polarised): 3.4 min (168 k-points) and 6.3 min (350 k-points) on 16 vCPUs (Intel Xeon).", "r²SCAN+rVV10 single point (20 atoms, 168 k-points, spin-polarised): 4.6 min on 16 vCPUs (Intel Xeon).", "Together these used 3.8 vCPU-hours."]}}